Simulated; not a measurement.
{"formula": "La2Pt5Zn3", "space_group": "Ibam", "property": "optical response and colour of a metal", "method": {"name": "r²SCAN", "program": "dft", "known_error": "In our tests on 21 metals, its reflectance near 633 nm missed the measured one by 4 percentage points in the median, but by 19 to 28 in copper, TiN and AuAl₂, and in an earlier test by 38 in VN."}, "notes": ["The spectrum is that of independent particles, without local fields or spin–orbit coupling. The free electrons' damping isn't calculated, but taken as 0.1 eV. The transitions between bands are smeared by 0.1 eV, and their lifetimes, which would smooth peaks and dips, are left out.", "A reflectance is a flat surface's at normal incidence, and the colour is that of its mirror reflection in daylight. They and ε are means over polarisations. The film is free-standing and has that mean ε, and the sunlight is AM1.5G. The sphere is far smaller than the wavelength, and a value for a range is a mean over photon energy.", "r²SCAN misplaces the f levels of La, so the transitions from or to them are unreliable.", "The lowest plasmon is taken as the first energy at which ε₁ rises through zero with an ε₂ under 2, or under 5 if that zero is sharp. The strongest peak of energy loss can lie far higher. Over 8 eV ε₁ often grazes zero, so the plasmon can be many eV wide, and another zero could have counted. Its energy hasn't been tested against measurement."], "values": {"unscreened_plasma_energy_of_free_electrons_eV": 2.9, "least_unscreened_plasma_energy_over_polarisations_eV": 2.29, "polarisation_of_plasmon_and_onset": "along b", "lowest_plasmon_eV": 11.84, "interband_onset_eV": null, "reflectance_percent": {"450 nm": 52, "550 nm": 53, "633 nm": 54, "650 nm": 54}, "permittivity_at_633_nm": {"ε1": 0.15, "ε2": 21}, "interband_ε2": {"0.5 eV": 59, "0.75 eV": 52, "1 eV": 45, "1.25 eV": 30, "1.5 eV": 27, "2 eV": 21, "3 eV": 13, "5 eV": 6.5}, "colour_CIELAB": {"L*": 78, "a*": -1, "b*": 1, "C*": 1}, "sunlight_absorbed_by_an_opaque_piece_percent": 41, "daylight_through_a_10_nm_film_percent": 22, "width_of_hyperbolic_range_eV": 0.0, "absorption_of_a_small_sphere_in_water_um2_per_um3": {"400 to 700 nm": 15, "700 to 1350 nm": 5.0}, "mean_interband_ε2_from_800_to_2500_nm": 41}, "structure": {"cell": {"a": 10.722, "b": 12.441, "c": 5.774}, "sites": [["La", "8j", 0.2284, 0.1251, 0], ["Pt", "4a", 0, 0, 0.25], ["Pt", "8g", 0, 0.2897, 0.25], ["Pt", "8j", 0.1754, 0.3956, 0], ["Zn", "4b", 0.5, 0, 0.25], ["Zn", "8j", 0.0958, 0.8557, 0]], "relaxed_in": "r²SCAN", "starting_structure": "a calculated one from the Alexandria database"}, "ground_state": {"method": "r²SCAN", "program": "dft", "energy_above_hull_meV_per_atom": 71, "magnetic_order": "none"}, "notes_on_the_results": {"notes": ["The free electrons' plasma energy is 2.90 eV (2.6 along a, 3.6 along b and 2.3 along c). The plasmon is given for light polarised along b, where the crystal conducts best. That polarisation's ε₁ first rises through zero at 10.95 eV, but with an ε₂ of 2.2 that is too damped to count as a plasmon. With such a loss a zero counts only if its width is under a fifth of its energy, and this one's width is more than that energy. The lowest zero that is sharp, or has little loss, is the plasmon at 11.84 eV.", "For light polarised along b, the ε₂ of the transitions between bands is already over 1 at 0.3 eV, the lowest energy that is looked at, so no onset is given. A clear window, in which it stays under 1 just above the plasmon, is looked for only where the plasmon lies under 5 eV.", "At 633 nm, by axis, ε is 1.3 + 17i along a, −2.1 + 20i along b and 1.3 + 26i along c. Depending on the polarisation, it reflects 50% along a, 56% along b and 57% along c, a contrast of 7 points.", "The absorption of a small sphere of it in water has no strong, clear peak between 0.5 and 5 eV, but rises to 78 μm² per μm³ by 5 eV. The sphere's plasmon needs ε₁ near −3.5 and a small ε₂.", "From 0.32 eV to 1.62 eV, ε₁ is negative for one polarisation and positive for another, and that is the widest of several such stretches. But to count as hyperbolic it has to be larger in size than ε₂ in both, and no such range is 0.05 eV wide. Within that stretch it comes nearest at 0.63 eV, where ε is 9.8 + 72i along a, −24 + 58i along b and 16 + 41i along c."]}, "run_times": {"this_property": ["r²SCAN single point with independent-particle optics (20 atoms, 160 k-points, 80-point k-mesh for the optics, 359 bands, k·p interpolation between the k-points): 3.7 min on 16 vCPUs (Intel Xeon)."]}}